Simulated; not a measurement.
{"material": "amorphous LaAlO₃", "defect": "Hf in place of La", "method": "These results are calculated by density functional theory, in the hybrid HSE06 unless a key names another functional. The film is modelled by 6 periodic cells, with no surface, which were chosen from 8 for a low energy and a wide gap. First the learned potential PET-MAD-S 1.6 quenched them from the melt at about 60 K/ps, with springs to keep hot anions from pairing. r²SCAN then aged each by keeping whichever of over 100 local disturbances lowered it, and r²SCAN+rVV10 relaxed it to zero stress. Plain r²SCAN then relaxed its atoms once more. Each site is a random La atom of a cell. The film only relaxes about the defect, and isn't melted or annealed with it, so an impurity that was there during growth may be bonded otherwise. Our plane-wave PAW DFT code relaxed each charge at fixed volume and spin, first in r²SCAN (500 eV) from distorted starts and from the neighbouring charges' structures, and then in HSE06 (450 eV) from the best of those, at the k-point (¼, ¼, ¼), with Γ too for the band edges. Spin–orbit coupling and zero-point motion are left out. Charged cells have Kumagai and Oba's correction, and vertical levels that of Gake et al., both in our own code, with the film's dielectric constants from perturbation theory in r²SCAN, at Γ in one to three of its cells.", "known_error": "In our tests, mostly on vacancies, H and main-group guests in oxides and nitrides, a site's thermodynamic level in HSE06 moved by 0.05 eV in VASP at the same structures (root mean square), by 0.2 in a cell four times as large, and by 0.2 with 60% more starts, which moved a mean of six sites by 0.1. Most hardly moved, and a few by 1 eV or more. Those starts moved HSE06's vertical levels by 0.4 eV, and formation energies in both HSE06 and r²SCAN by 0.2, apart from two sites in Si₃N₄. Where we compared them, HSE06's gaps of such cells lay from about 1.5 eV under measured ones (SiO₂ and AlN) to about 1 over (Nb₂O₅), so whether a level near an edge is in a real film's gap isn't settled.", "check_against_measurements": "In HSE06, eleven vertical levels in amorphous oxides were 0.9 eV from measured absorption, photoemission and detrapping energies (root mean square), which misses our bar of 0.6, though an absorption also has the attraction that these leave out. The error in a change was 1.2 eV, against 2.1 for predicting none. HSE06's thermodynamic levels in two silicate glasses failed against redox potentials in melts: under 80% of pairs were in order, and changes were worse than predicting none. A melt compensates each charge and these cells don't, and the errors follow the defect's charge, by about 1 eV for each unit.", "definitions": "A level is the Fermi level at which two relaxed charges are equal in energy, whatever barrier lies between them. A vertical level keeps the atoms of its first charge, and has no attraction between electron and hole. Each method's edges are its own highest filled and lowest empty levels of the same cell with nothing added. They can be tail states, and they and the film's own traps can lie on the miscoordinated atoms that a fast quench leaves. U is the level at which a charge gains an electron less that at which it loses one. It is given only at sites where every carrier is on or beside the defect, and the spin on the Hf changes in both steps with no bond between anions made or broken, so its mean needn't be the difference of the mean levels. A carrier counts as spread if under about half of it lies in a sphere of 15 atoms' volume. So small a cell can't hold a shallow, hydrogen-like state. A state with no unpaired electron is spin-restricted. Each method has its own state of each charge, which is the lowest that it found, except that one with a spread carrier has to be 0.7 eV lower to count, and one with a carrier trapped elsewhere 0.5 eV. Charges that weren't tried can be lower, as the film itself can trap further carriers. A bond is any contact within 0.45 Å of the covalent radii's sum that no third atom bridges at over 80°. Formation energies have the Fermi level at the method's own valence edge, and exchange atoms with hcp Hf and double hcp La. They leave out what the glass itself gained, where undoing the defect shows a gain. If the Hf held all the change, its formal valence would be the charge plus 3. An atom's spin or share is that in its Voronoi cell.", "charges_tried": ["+1", "0", "−1"], "site": "3 of 6", "place_angstrom": [11.18, 1.09, 0.65], "bonds_of_the_La_that_was_there_in_r2scan": "O at 2.29, O at 2.33, O at 2.48, O at 2.53, O at 2.60, O at 2.64, O at 2.74 Å", "the_host_cells_atoms_by_number_of_bonds_in_r2scan": {"Al": {"4": 19, "5": 2}, "La": {"6": 5, "7": 14, "8": 1, "9": 1}, "O": {"3": 23, "4": 38, "5": 2}}, "structure_before_relaxing_made_from_the_r2scan_host": {"lattice_angstrom": [[11.332, 0.289, -0.009], [0.288, 11.696, -0.043], [-0.014, -0.048, 11.391]], "positions_angstrom": {"Al1": [4.22, 6.89, 7.41], "Al2": [6.36, 9.76, 7.39], "Al3": [9.14, 10.61, 2.64], "Al4": [6.61, 5.69, 11.42], "Al5": [6.02, 2.15, 4.17], "Al6": [5.39, 3.03, 1.18], "Al7": [9.27, 9.07, 5.25], "Al8": [6.73, 0.78, 8.24], "Al9": [10.69, 9.24, 0.41], "Al10": [2.46, 10.74, 2.76], "Al11": [7.41, 11.11, 5.25], "Al12": [1.83, 2.21, 9.28], "Al13": [9.64, 5.77, 4.71], "Al14": [2.27, 3.76, 0.57], "Al15": [2.52, 9.67, 0.08], "Al16": [8.37, 2.14, 6.21], "Al17": [7.69, 10.4, 10.29], "Al18": [0.33, 8.42, 3.4], "Al19": [1.83, 5.72, 2.81], "Al20": [10.42, 1.6, 8.35], "Al21": [4.08, 7.48, 1.73], "La22": [7.16, 7.53, 2.71], "La23": [0.74, 7.24, 6.71], "La24": [10.28, 5.28, 1.05], "La25": [4.07, 8.84, 4.82], "La26": [1.41, 10.44, 8.62], "La27": [5.16, 8.24, 10.09], "La28": [1.58, 6.44, 10.12], "La29": [5.7, 11.02, 2.06], "La30": [7.32, 6.85, 6.57], "La31": [8.86, 7.44, 9.9], "La32": [4.57, 4.0, 8.62], "La33": [3.71, 0.55, 6.22], "La34": [1.33, 3.65, 6.16], "La35": [4.19, 0.34, 10.24], "La36": [10.05, 4.83, 7.87], "La37": [11.36, 0.13, 5.2], "La38": [4.44, 5.01, 4.81], "La39": [2.5, 2.06, 3.14], "La40": [8.19, 2.7, 10.36], "La41": [8.75, 2.63, 3.09], "O42": [0.9, 5.41, 8.15], "O43": [11.14, 5.66, 5.6], "O44": [5.4, 5.62, 7.05], "O45": [6.68, 6.4, 9.81], "O46": [0.99, 8.23, 8.74], "O47": [1.59, 5.32, 1.06], "O48": [2.4, 3.65, 10.2], "O49": [7.17, 2.9, 5.22], "O50": [5.68, 11.31, 8.11], "O51": [2.44, 10.52, 6.48], "O52": [1.12, 2.66, 1.25], "O53": [5.78, 10.42, 5.69], "O54": [2.11, 4.34, 3.9], "O55": [7.66, 9.73, 2.36], "O56": [4.38, 2.38, 4.61], "O57": [1.89, 9.23, 3.41], "O58": [7.91, 9.44, 6.34], "O59": [3.21, 10.84, 1.17], "O60": [9.77, 1.91, 5.15], "O61": [5.22, 8.37, 7.45], "O62": [3.37, 9.92, 9.95], "O63": [4.96, 8.77, 2.56], "O64": [3.75, 3.53, 1.46], "O65": [8.91, 7.47, 4.58], "O66": [0.89, 0.22, 2.89], "O67": [9.0, 2.55, 7.82], "O68": [10.5, 9.46, 2.22], "O69": [1.67, 1.52, 5.32], "O70": [3.71, 6.55, 9.04], "O71": [6.22, 3.98, 11.37], "O72": [3.38, 6.54, 3.02], "O73": [3.4, 4.09, 6.66], "O74": [10.83, 7.5, 11.33], "O75": [9.23, 0.47, 2.06], "O76": [9.17, 9.74, -0.37], "O77": [10.13, 1.41, 10.04], "O78": [1.7, 0.75, 10.23], "O79": [11.07, 11.86, 7.42], "O80": [11.04, 9.12, 5.07], "O81": [8.59, 5.1, 5.97], "O82": [5.89, 6.99, 4.61], "O83": [8.08, 6.33, 0.85], "O84": [9.42, 4.93, 10.08], "O85": [7.49, 0.6, 6.64], "O86": [9.46, 3.07, 0.93], "O87": [0.76, 9.86, 11.37], "O88": [0.43, 2.48, 8.23], "O89": [7.25, 9.23, 8.97], "O90": [6.58, 0.5, 3.95], "O91": [6.18, 2.37, 8.69], "O92": [3.1, 7.04, 6.08], "O93": [3.8, 11.29, 3.76], "O94": [7.56, 0.32, 9.71], "O95": [3.06, 8.03, 0.41], "O96": [5.42, 6.73, 0.87], "O97": [9.02, 10.65, 4.44], "O98": [5.25, 1.35, 0.69], "O99": [0.45, 6.73, 3.13], "O100": [9.46, 4.92, 3.2], "O101": [3.29, 1.79, 8.36], "O102": [9.52, 7.13, 7.76], "O103": [6.15, 10.3, -0.23], "O104": [6.32, 3.06, 2.68], "Hf105": [11.18, 1.09, 0.65]}}, "gap_in_hse06_ev": 5.32, "gap_in_r2scan_ev": 4.25, "levels": [{"charges": "+1/0", "above_valence_edge_in_hse06_ev": 4.62, "below_conduction_edge_in_hse06_ev": 0.71, "above_valence_edge_in_r2scan_ev": 3.79}, {"charges": "0/−1", "above_valence_edge_in_hse06_ev": 5.01, "below_conduction_edge_in_hse06_ev": 0.31, "above_valence_edge_in_r2scan_ev": 4.08}], "vertical_levels": [{"from_charge": "0", "to_charge": "+1", "above_valence_edge_in_hse06_ev": 3.25, "below_conduction_edge_in_hse06_ev": 2.07}, {"from_charge": "−1", "to_charge": "0", "above_valence_edge_in_hse06_ev": 3.94, "below_conduction_edge_in_hse06_ev": 1.39}], "u_by_charge_in_hse06_ev": {"0": 0.4}, "states_in_hse06": [{"charge": "+1", "unpaired_electrons": 0, "lowest_of_the_charges_tried_at_fermi_levels": "below 4.62 eV", "formation_energy_in_r2scan_ev": -1.71, "correction_included_in_hse06_ev": 0.12, "bonds_of_the_added_Hf": "O at 2.01, O at 2.02, O at 2.04, O at 2.13, O at 2.20 Å", "unpaired_electrons_tried_in_either_method": [0], "starts": {"HSE06": 1, "r²SCAN": 10}, "largest_force_ev_per_angstrom": 0.006, "relaxed_positions_of_atoms_that_moved_over_0.15_angstrom": {"Al1": [3.9, 6.93, 7.24], "Al10": [2.35, 10.84, 2.59], "Al12": [2.14, 2.5, 8.82], "Al14": [2.35, 3.6, 0.44], "Al16": [8.43, 2.06, 6.36], "Al19": [1.83, 5.68, 2.66], "Al20": [10.66, 1.53, 8.54], "La25": [3.82, 9.25, 4.96], "La26": [1.77, 10.18, 8.27], "La32": [4.9, 4.31, 8.81], "La33": [3.68, 0.89, 6.41], "La34": [1.56, 3.98, 6.05], "La35": [4.33, 0.24, 10.35], "La37": [11.45, 0.29, 5.25], "La38": [4.52, 5.12, 4.57], "La41": [8.75, 2.71, 3.28], "O44": [5.23, 5.6, 6.94], "O45": [6.61, 6.24, 9.77], "O46": [0.76, 8.19, 8.89], "O47": [1.49, 5.07, 0.96], "O48": [2.75, 3.52, 10.14], "O49": [7.23, 2.81, 5.33], "O51": [2.5, 10.87, 6.15], "O52": [1.32, 2.24, 0.87], "O53": [5.7, 10.54, 5.74], "O54": [2.05, 4.28, 3.72], "O56": [4.39, 2.53, 4.72], "O57": [1.81, 9.37, 3.35], "O66": [0.77, 0.35, 2.66], "O67": [9.1, 2.37, 8.01], "O69": [1.66, 1.75, 5.26], "O71": [6.34, 3.97, 11.48], "O72": [3.38, 6.46, 2.85], "O73": [2.9, 5.97, 6.01], "O75": [9.38, 0.51, 2.0], "O77": [10.48, 1.33, 10.31], "O78": [2.62, 0.8, 8.85], "O79": [11.32, 11.85, 7.52], "O82": [6.03, 6.78, 4.47], "O84": [9.35, 4.75, 10.15], "O86": [9.82, 2.95, 1.12], "O87": [0.75, 9.95, 11.5], "O92": [2.75, 8.32, 6.86], "O93": [3.67, 11.45, 3.61], "O98": [5.37, 1.34, 0.79], "O99": [0.49, 6.75, 2.96], "O101": [3.24, 3.07, 7.54], "Hf105": [11.0, 1.34, 0.88]}}, {"charge": "0", "unpaired_electrons": 1, "carriers": "on or beside the defect", "lowest_of_the_charges_tried_at_fermi_levels": "above 4.62 eV and below 5.01 eV", "formation_energy_in_r2scan_ev": 2.08, "bonds_of_the_added_Hf": "O at 2.04, O at 2.09, O at 2.10, O at 2.13, O at 2.15 Å", "atoms_with_most_spin": [{"atom": "Hf105", "spin": 0.3}, {"atom": "La41", "spin": 0.16, "from_the_added_atom_angstrom": 3.4, "bonds": "O at 2.33, O at 2.37, O at 2.43, O at 2.57, O at 2.59, O at 2.65 Å"}], "unpaired_electrons_tried_in_either_method": [1], "starts": {"HSE06": 1, "r²SCAN": 12}, "largest_force_ev_per_angstrom": 0.041, "relaxed_positions_of_atoms_that_moved_over_0.15_angstrom": {"Al1": [3.9, 6.93, 7.23], "Al10": [2.38, 10.81, 2.56], "Al12": [2.12, 2.5, 8.84], "Al14": [2.35, 3.64, 0.44], "Al16": [8.39, 2.06, 6.4], "Al20": [10.62, 1.55, 8.62], "La25": [3.8, 9.26, 4.97], "La26": [1.75, 10.2, 8.29], "La32": [4.88, 4.3, 8.82], "La33": [3.67, 0.9, 6.41], "La34": [1.57, 3.99, 6.06], "La35": [4.33, 0.23, 10.35], "La37": [11.42, 0.35, 5.27], "La38": [4.53, 5.09, 4.55], "La41": [8.79, 2.8, 3.34], "O44": [5.23, 5.58, 6.94], "O45": [6.59, 6.21, 9.77], "O46": [0.72, 8.19, 8.84], "O47": [1.52, 5.13, 0.96], "O48": [2.74, 3.55, 10.14], "O49": [7.18, 2.8, 5.38], "O51": [2.48, 10.89, 6.16], "O52": [1.26, 2.33, 0.87], "O54": [2.09, 4.32, 3.74], "O56": [4.36, 2.53, 4.73], "O60": [9.75, 1.95, 5.33], "O61": [5.31, 8.25, 7.37], "O66": [0.79, 0.27, 2.6], "O67": [9.06, 2.38, 8.05], "O69": [1.65, 1.76, 5.3], "O72": [3.4, 6.47, 2.86], "O73": [2.9, 5.98, 6.0], "O77": [10.42, 1.42, 10.38], "O78": [2.61, 0.81, 8.88], "O79": [11.29, 11.88, 7.57], "O82": [6.08, 6.72, 4.44], "O91": [6.1, 2.28, 8.79], "O92": [2.76, 8.33, 6.87], "O93": [3.67, 11.45, 3.6], "O98": [5.39, 1.33, 0.78], "O99": [0.5, 6.77, 2.99], "O100": [9.37, 5.05, 3.2], "O101": [3.22, 3.07, 7.55], "O102": [9.41, 7.01, 7.75], "O104": [6.3, 3.14, 2.81], "Hf105": [10.92, 1.48, 1.06]}}, {"charge": "−1", "unpaired_electrons": 0, "carriers": "on or beside the defect", "lowest_of_the_charges_tried_at_fermi_levels": "above 5.01 eV", "formation_energy_in_r2scan_ev": 6.17, "correction_included_in_hse06_ev": 0.08, "bonds_of_the_added_Hf": "O at 2.03, O at 2.09, O at 2.11, O at 2.18, O at 2.24 Å", "other_minima": [{"uncorrected_energy_over_this_in_hse06_ev": -0.29, "unpaired_electrons": 2, "carriers": "some trapped elsewhere in the film"}], "unpaired_electrons_tried_in_either_method": [0, 2], "starts": {"HSE06": 2, "r²SCAN": 18}, "largest_force_ev_per_angstrom": 0.036, "relaxed_positions_of_atoms_that_moved_over_0.15_angstrom": {"Al1": [3.88, 6.9, 7.25], "Al5": [5.94, 2.15, 4.31], "Al8": [6.67, 0.63, 8.35], "Al10": [2.39, 10.81, 2.58], "Al12": [2.07, 2.48, 8.86], "Al14": [2.34, 3.59, 0.44], "Al16": [8.29, 2.11, 6.49], "Al17": [7.67, 10.19, 10.31], "Al19": [1.92, 5.73, 2.68], "Al20": [10.48, 1.56, 8.74], "Al21": [4.24, 7.54, 1.73], "La22": [7.36, 7.49, 2.66], "La25": [3.74, 9.25, 5.03], "La26": [1.64, 10.17, 8.38], "La27": [5.13, 8.09, 9.97], "La28": [1.4, 6.35, 10.07], "La31": [9.12, 7.42, 9.86], "La32": [4.87, 4.26, 8.85], "La33": [3.6, 0.88, 6.44], "La34": [1.66, 4.05, 6.02], "La35": [4.35, 0.22, 10.36], "La36": [10.13, 4.7, 7.86], "La37": [11.32, 0.45, 5.34], "La38": [4.62, 5.05, 4.54], "La39": [2.32, 2.09, 3.13], "La40": [7.99, 2.14, 10.8], "La41": [8.78, 3.03, 3.47], "O42": [0.98, 5.35, 8.02], "O44": [5.22, 5.5, 6.95], "O45": [6.64, 6.09, 9.68], "O46": [0.52, 8.1, 8.85], "O47": [1.63, 5.12, 0.99], "O48": [2.68, 3.58, 10.13], "O49": [7.06, 2.81, 5.46], "O50": [5.65, 11.14, 8.23], "O51": [2.4, 10.86, 6.23], "O52": [1.21, 2.34, 0.85], "O54": [2.21, 4.34, 3.74], "O56": [4.31, 2.49, 4.77], "O59": [3.31, 10.84, 1.06], "O60": [9.66, 2.01, 5.45], "O61": [5.29, 8.18, 7.32], "O63": [5.02, 8.77, 2.71], "O64": [3.76, 3.19, 1.37], "O66": [0.76, 0.22, 2.61], "O67": [8.92, 2.42, 8.17], "O69": [1.63, 1.76, 5.38], "O72": [3.52, 6.42, 2.82], "O73": [2.97, 6.09, 5.89], "O74": [10.91, 7.54, 11.53], "O77": [10.23, 1.45, 10.49], "O78": [2.59, 0.8, 8.94], "O79": [11.2, 11.9, 7.68], "O82": [6.23, 6.61, 4.42], "O83": [8.21, 6.33, 0.66], "O84": [10.24, 5.35, 10.08], "O85": [7.43, 0.54, 6.76], "O86": [9.34, 3.12, 1.08], "O88": [0.38, 2.53, 8.39], "O89": [7.23, 9.06, 8.97], "O91": [5.91, 2.08, 8.94], "O92": [2.71, 8.33, 7.01], "O93": [3.66, 11.43, 3.63], "O94": [7.6, 0.09, 9.72], "O96": [5.6, 6.82, 0.81], "O98": [5.79, 1.33, 0.67], "O99": [0.59, 6.79, 3.06], "O100": [9.23, 5.28, 3.18], "O101": [3.18, 3.04, 7.58], "O102": [9.42, 6.97, 7.67], "O104": [6.23, 3.15, 2.86], "Hf105": [10.86, 1.57, 1.25]}}]}